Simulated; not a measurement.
{"step": "MoCl* → Mo* + Cl*", "face": "Mo(110)", "about": "Part of a network of reactions for the thermal atomic layer deposition of Mo on itself. The slab was cut from the crystal at rev-vdW-DF2's lattice (a = 3.149 Å), and is 6.7 Å thick, with its lowest 50% of atoms held. In rev-vdW-DF2's tests of this slab with Cl, CO and an adatom, a finer k-mesh than the energies' moved an energy of adsorption by up to 0.03 eV (1.5%), a wider cell (where the site was the same) by 0.02 eV (0.8%), and more held layers by 0.02 eV (0.9%), where the percentages are of those energies' mean size. ", "method": "Plane-wave PAW DFT in our DFT code. rev-vdW-DF2 made the structures and vibrations, from starts that learned potentials proposed, and r²SCAN+rVV10, optB88-vdW and RPBE are single points on those structures. optB88-vdW is close kin to rev-vdW-DF2, so their agreement shows little, and RPBE has no dispersion, so it binds large fragments too weakly. A star marks what is adsorbed. Each fragment is alone in its cell on a clean face, where a film that grows is crowded and rough. Energies are electronic, with no zero-point energy unless they say so. The slab is Mo64, with its lowest 32 atoms held, in a cell of 1.12 nm² by 22.5 Å, with a dipole correction. Its k-mesh is 2×2 shifted for structures and 3×3 for energies, which are extrapolated from a Gaussian smearing of 0.2 eV. Each energy had a search for lower electronic states. rev-vdW-DF2's also tested for a magnet, and the other methods have spin only where it found one. Wavenumbers are with the slab held still, so by the reduced mass the stretch of a bond to one of its atoms is too low, by up to about half where that atom is much the lighter. Reactants and products are each at their lowest found, and apart, from runs that aren't among those timed here. Atoms count as bonded within 1.22 times the sum of their covalent radii plus 0.1 Å, and hollows of different stacking aren't told apart.", "search": "The learned potential PET-MAD began 18 scans and 40 guesses with the bonds half made, and refined the lowest, which it also tried at 24 other places. Another learned potential climbed from 32 copies of the lowest tops. DFT tried 4 of the lowest paths, and a lower one may exist. Moves between sites and conformers are taken to be faster than the step. One calculator jumped between all these structures, which is the likely cause of any warning on its trajectory's energy.", "known_errors": ["Against 15 barriers of small molecules on Ru, Rh, Ir and NiAl, derived from measurements (three are those of functionals that match molecular beams, one of them RPBE), the mean absolute error was 0.41 eV (46% of the mean size) in rev-vdW-DF2, 0.50 (55%) in r²SCAN+rVV10, 0.35 (39%) in optB88-vdW and 0.16 (18%) in RPBE. On average rev-vdW-DF2 put the 7 from the gas 0.56 eV (77%) too low, the 5 splittings on the surface 0.29 eV (31%) too low and the 3 recombinations 0.28 eV (22%) too high. In rev-vdW-DF2, 29 differences between them of over 0.2 eV (0.87 on average) were 58% off, and 86% had the right sign. So rev-vdW-DF2 missed our pass mark (0.2 eV and 25%, with differences under 50% off and 85% right in sign). RPBE met it. Trends between faces are barely tested. No measured case had a halogen, a precursor or a large ligand, or was on Mo or a silicide.", "In all 26 whole reactions that were checked against tabulated enthalpies (of metal halides, carbonyls and RuO₄), all four methods put the way from the gaseous precursor to the film too far uphill, by a mean 1.6 to 1.9 eV a molecule (47% to 57% of the mean size). Their spread doesn't show this error, and how it's shared among the steps is unknown.", "A random 162 steps were searched again on PET-MAD alone, about three times as hard and from another seed. In rev-vdW-DF2 its top was over 0.1 eV lower (about 14% of a typical barrier) in 24, and that much higher in 11. Only 10 of the lower ones were converged saddles that lead to the products, and those were at most 0.5 eV lower.", "As a test of the program alone, VASP made r²SCAN+rVV10 single points on the same structures for 1099 steps of smaller fragments without spin. Its barriers differed from our DFT code's by a mean 0.004 eV (0.6% of their mean size), and by at most 0.03."], "outcome": "The top is a saddle that was converged on DFT's forces, with a negative curvature along its mode. DFT relaxations from its two sides gave the structures before and after it. Those could stop at 0.05 eV/Å, so either may be a shelf and no true minimum.", "top_above_the_reactants_eV": {"rev-vdW-DF2": 0.09, "r²SCAN+rVV10": 0.08, "optB88-vdW": 0.09, "RPBE": 0.14, "range": "0.06 eV, of values near zero (0.01 eV without RPBE)"}, "reaction_energy_eV": {"rev-vdW-DF2": -0.3, "r²SCAN+rVV10": -0.32, "optB88-vdW": -0.28, "RPBE": -0.19, "range": "0.13 eV, 48% of their mean size (0.04 eV without RPBE)", "signs": "agree"}, "rates": {"about": "By transition-state theory, at kT/h over the highest in free energy of the top and the two sides, with no tunnelling, diffusion or count of equivalent paths. Where two fragments meet, a constant is per site, and is to be multiplied by both coverages. The adsorbate's atoms vibrate harmonically on a rigid slab, with imaginary modes and those under 50 cm⁻¹ raised to that, which understates the entropy of what is loosely bound.", "°C": [200, 300, 400], "forward": {"rev-vdW-DF2_zero_point_change_to_the_top_eV": -0.01, "rev-vdW-DF2_prefactor_over_the_top_at_300_°C_per_s": "3.9e+12", "log10_rate_constant_per_s": {"rev-vdW-DF2": [11.7, 11.9, 12.0], "r²SCAN+rVV10": [11.8, 12.0, 12.1], "optB88-vdW": [11.7, 11.9, 12.0], "RPBE": [11.2, 11.5, 11.6], "range": [0.6, 0.5, 0.5], "range_without_RPBE": [0.1, 0.1, 0.1]}}, "backward": {"rev-vdW-DF2_zero_point_change_to_the_top_eV": -0.01, "rev-vdW-DF2_prefactor_over_the_top_at_300_°C_per_s": "5.4e+12", "log10_rate_constant_per_s": {"rev-vdW-DF2": [8.7, 9.4, 9.9], "r²SCAN+rVV10": [8.6, 9.3, 9.9], "optB88-vdW": [8.9, 9.6, 10.1], "RPBE": [9.3, 9.9, 10.4], "range": [0.7, 0.6, 0.5], "range_without_RPBE": [0.3, 0.3, 0.2]}}}, "in_rev-vdW-DF2": {"apart": {"MoCl*": "Mo to 4 Mo; Cl to 1 Mo", "Mo*": "Mo to 4 Mo", "Cl*": "Cl to 3 Mo"}, "along_the_path": {"before": {"eV_against_the_top_on_the_structures_mesh": -0.08, "parting_Mo1–Cl2_Å": 2.46, "bonded": "Mo to 4 Mo; Cl to 1 Mo"}, "top": {"eV_against_the_top_on_the_structures_mesh": 0.0, "parting_Mo1–Cl2_Å": 2.72, "bonded": "Mo to 4 Mo; Cl to 2 Mo"}, "after": {"eV_against_the_top_on_the_structures_mesh": -0.32, "parting_Mo1–Cl2_Å": 3.62, "bonded": "Mo to 4 Mo; Cl to 3 Mo"}}, "at_the_top": {"bonds_to_the_slab_Å": {"Mo1–Mo(s)": [2.38, 2.42, 2.59, 3.12], "Cl2–Mo(s)": [2.48, 2.94]}, "own_bonds_Å": {"Mo1–Cl2": 2.72}, "bader_charge_e": -0.51, "bader_charges_e": {"Mo1": 0.11, "Cl2": -0.62}, "work_function_eV": {"clean": 4.84, "with_it": 4.61}, "d_band_centre_of_the_bonded_atoms_when_clean_eV": -0.21, "largest_move_of_a_slab_atom_Å": 0.09, "wavenumbers_cm-1": "74i 60 92 127 232 240", "structure_Å": "Mo1 0.00 0.00 1.82; Cl2 -1.84 1.93 2.39; Mo(s) -0.66 -1.53 0.06; Mo(s) -1.62 1.03 0.08; Mo(s) 2.07 -1.55 0.08; Mo(s) 1.17 1.03 0.02; Mo(s) -2.51 3.60 0.08"}}, "run_times": ["a search for a fragment's poses with the learned potential PET-MAD (66 atoms): 80 s on 16 vCPUs (AMD EPYC).", "a search for a step's saddles with the learned potential PET-MAD (66 atoms): 262 s on 16 vCPUs (AMD EPYC).", "rev-vdW-DF2 search for a saddle and its ends in our DFT code, with the learned potential PET-MAD choosing the steps, 2 runs (66 atoms): 254 to 501 s each on 16 vCPUs (AMD EPYC).", "rev-vdW-DF2 relaxation of a slab in our DFT code (64 atoms): 29 s on 16 vCPUs (AMD EPYC).", "rev-vdW-DF2 single point on a slab in our DFT code, with a search for lower electronic states, 3 runs (64 to 66 atoms): 19 to 247 s each on 16 vCPUs (AMD EPYC).", "r²SCAN+rVV10 single point on a slab in our DFT code, with a search for lower electronic states, 2 runs (64 to 66 atoms): 115 to 123 s each on 16 vCPUs (AMD EPYC).", "optB88-vdW single point on a slab in our DFT code, with a search for lower electronic states, 2 runs (64 to 66 atoms): 37 s each on 16 vCPUs (AMD EPYC).", "RPBE single point on a slab in our DFT code, with a search for lower electronic states, 2 runs (64 to 66 atoms): 30 to 32 s each on 16 vCPUs (AMD EPYC).", "searches for saddles and their ends with a learned potential, and not DFT (66 atoms): 14 s on one shared H100.", "rev-vdW-DF2 force constants of an adsorbate by finite differences in our DFT code (66 atoms): 131 s on 16 vCPUs (AMD EPYC)."]}